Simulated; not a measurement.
{"formula": "U3O7S", "space_group": "Pm", "property": "magnetic ordering temperature, exchange couplings and magnons", "method": {"name": "r²SCAN+U (U = 1 eV on uranium) fit to collinear orders' energies, with a classical Monte Carlo", "program": "The DFT code and UppASD 6.0.2", "known_error": "Our tests had too few crystals with such spins to give its error."}, "notes": ["These values belong to the calculated collinear order, which may well not be the real one, and another order would have others.", "The couplings are from the energies of collinear orders, with the relaxed crystal held. 21 runs were made, in cells of up to 44 atoms. The k-meshes have 12 to 30 points.", "The Curie–Weiss temperature is much rougher than an ordering temperature, and can have the wrong sign where couplings compete.", "With the same couplings, quantum spins S would have mean-field and Curie–Weiss temperatures (S + 1)/S times as large as these classical ones.", "With a U the couplings and magnons may still be too strong. Classical spins order too low, which can hide that in the temperature.", "An element's sites are numbered as they come in the structure.", "The remaining notes are on the crystal's structure and ground state.", "The ground state's moments on uranium are the spins alone, without the orbital moments that spin–orbit coupling brings. The real moments on uranium, and their order, may be quite different, or they may vanish.", "In our tests on UO₂, CeO₂ and CeF₃, the gap in r²SCAN+U was about 1 to 3 eV too narrow (against the measured gaps in Chen and Kaltsoyannis, J. Phys. Chem. C 126, 11426, 2022; Lukens et al., Chemical Science, 2023; and Itoh et al., Journal of Luminescence, 2009).", "With spin–orbit coupling a gap in r²SCAN+U is usually too narrow, so it needn't be nearer the real one than the gap without.", "r²SCAN+U can choose the wrong magnetic order, or give one to a crystal that really has none.", "With a U, an order of the f orbitals can distort a crystal far more than it really does."], "caution": "Some of these results are doubtful; see the notes after them.", "values": {"neel_temperature_K": null}, "structure": {"cell": {"a": 6.841, "b": 4.13, "c": 7.098, "beta": 116.66}, "sites": [["U", "1a", 0, 0, 0], ["U", "1a", 0.2972, 0, 0.5912], ["U", "1a", 0.595, 0, 0.1939], ["O", "1a", 0.2354, 0, 0.8698], ["O", "1a", 0.3064, 0, 0.2751], ["O", "1a", 0.6215, 0, 0.923], ["O", "1a", 0.9451, 0, 0.3101], ["O", "1b", 0.2959, 0.5, 0.5898], ["O", "1b", 0.5816, 0.5, 0.188], ["O", "1b", 0.9947, 0.5, 0.0041], ["S", "1a", 0.7196, 0, 0.5897]], "relaxed_in": "r²SCAN+U (U = 1 eV on uranium)", "starting_structure": "a calculated one, made by putting other elements into a structure from the Materials Project or the Crystallography Open Database and relaxing it with the learned potential PET-OMat"}, "ground_state": {"method": "r²SCAN+U", "program": "dft", "energy_above_hull_meV_per_atom": 155, "magnetic_order": "antiferromagnetic"}, "notes_on_the_results": {"notes": ["Because of the f moments of U, none of the figures below is given as a value.", "They are fitted to E = −Σ J e·e over pairs of unit vectors, so a positive J favours parallel spins. There are 14 couplings, out to 7.3 Å, which take in those of longer bonds. Of the couplings, 4 are too small to tell from none, and taken as none. The fit misses the energies by 0.02 meV per spin, where those energies span 11 meV per spin. The spins are U2 1.0 and U1 1.0 μB, by the orders' net moments. Spin–orbit coupling is left out, and the functional describes the f moments of U badly, so what follows may be far from the truth.", "The chief couplings in meV, each with the first atom's number of such neighbours and how their spins lie: U2–U1 −1.02 (1 at 3.75 Å, opposed), −0.81 (1 at 4.22 Å, opposed), −0.21 (1 at 4.36 Å, parallel), +0.03 (2 at 5.91 Å, parallel), +0.01 (2 at 6.01 Å, opposed); U2–U2 −4.65 (2 at 4.13 Å, opposed); U1–U1 −4.11 (2 at 4.13 Å, opposed), −0.02 (2 at 6.84 Å, opposed), +0.08 (2 at 7.10 Å, parallel), −0.17 (2 at 7.32 Å, opposed).", "All of one atom's couplings add up to: U2 +11.0, U1 +10.4 meV. In such a sum each counts as positive where it favours this order. In the model, parallel spins lie 11 meV per spin above this order, with the structure held.", "Cooled in UppASD, the model ends in another collinear order, 0.04 meV per spin below this order. That gain is 0.8% of the cooled state's energy. In that state the U2–U1 pairs at 4.36 Å that are parallel in this order have a mean cosine of −1.00, and the U1–U1 pairs at 7.32 Å that are opposed in this order have a mean cosine of +1.00.", "In a classical Monte Carlo (UppASD) the cooled state orders at 17 K, against 42 K in mean field. That state isn't the collinear order that was calculated, but is nearly level with it and has no net moment either. In one direction its order has next to no stiffness, since its layers or chains are hardly coupled or since couplings cancel, and a lone layer or chain of such spins never quite orders. So the Monte Carlo's figure is only an estimate: the temperature at which the order spreads across the finite sample that was simulated, or across one of its layers. Whether and where the real crystal orders would depend on its anisotropy and on quantum fluctuations, which are left out. The Curie–Weiss temperature is −42 K for these classical spins.", "The remaining notes are on the crystal's structure and ground state.", "The crystal's relaxation began in space group Amm2 with 11 atoms in the primitive cell, and didn't keep that symmetry."]}, "run_times": {"this_property": ["r²SCAN+U single point, 5 runs (22 atoms, 30 k-points, spin-polarised): 4.9 to 6.6 min each on 4 vCPUs (Intel Xeon), summing to 30 min.", "r²SCAN+U single point, 16 runs (44 atoms, spin-polarised): from 55 s (12 k-points) to 4.5 min (18 k-points) on 16 vCPUs, summing to 41 min.", "UppASD, classical Heisenberg Monte Carlo temperature scan with the model's ground state (4 spins and 24 couplings per cell, supercells of some thousands of spins): 44 s on 16 vCPUs (AMD EPYC).", "Together these used 13 vCPU-hours."]}}